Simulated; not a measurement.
{"formula": "CdF2", "space_group": "Fm-3m", "property": "sound speeds, the Debye temperature, and rough estimates of the thermal conductivity", "method": {"name": "Christoffel's equation for sound, starting from the crystal as relaxed in revPBE", "program": "dft", "run_in": "revPBE", "by_quantity": ["Debye temperature, longitudinal speed of sound, transverse speed of sound: revPBE, from the elastic constants"], "in_general": "The elastic constants, from strained cells in the ground state's own method, give the speeds and the Debye temperature. Cahill's model gives the conductivity of a glass, and Slack's formula a rough one for the crystal, with no scattering calculated and the anharmonicity guessed from Poisson's ratio. In our test on 51 measured crystals, with r²SCAN's elastic constants, Slack's was typically off by a factor of 2.6, either way. The ground state's own program gives the stresses. Our own scripts fit the elastic constants to them, and apply the published formulas."}, "values": {"longitudinal_sound_speed_of_a_polycrystal_in_km/s": 4.37, "shear_sound_speed_of_a_polycrystal_in_km/s": 1.95, "Debye_mean_of_the_sound_speeds_in_km/s": 2.09, "highest_sound_speed_in_any_direction_in_km/s": 5.07, "lowest_sound_speed_in_any_direction_in_km/s": 1.42, "acoustic_impedance_of_a_polycrystal_in_MRayl": 25.6, "Debye_temperature_from_the_elastic_constants_in_K": 256, "least_lattice_thermal_conductivity_at_300_K_by_Cahill's_model_in_W/(m_K)": 0.72, "lattice_thermal_conductivity_at_300_K_by_Slack's_formula_in_W/(m_K)": 1.7}, "structure": {"cell": {"a": 5.549}, "sites": [["Cd", "4a", 0, 0, 0], ["F", "8c", 0.25, 0.25, 0.25]], "relaxed_in": "revPBE", "starting_structure": "a measured one from the Crystallography Open Database"}, "notes_on_the_results": {"notes": ["Sound, from the elastic constants by the DFT code's revPBE: in a polycrystal 4.37 km/s lengthwise and 1.95 in shear, from a bulk modulus of 82.2 GPa, a shear modulus of 22.3 GPa and a density of 5.85 g/cm³. Its acoustic impedance is 25.6 MRayl.", "The three waves' speeds in km/s are 5.07, 1.42 and 1.42 along a. Over all directions they range from 1.42 to 5.07.", "Debye temperature: 256 K, from a mean speed of 2.09 km/s, which is over the single crystal's directions and weights the slowest waves most.", "Cahill's model gives 0.72 W/(m K) at 300 K for the conductivity that its lattice would have as a glass, which is roughly the least that it could have.", "Slack's formula gives 1.7 W/(m K) at 300 K, for 3 atoms in the primitive cell and a Grüneisen parameter of 2.36, which is only guessed from Poisson's ratio, 0.38. No scattering of phonons was calculated."]}, "run_times": {"this_calculation": ["revPBE relaxation in a fixed cell for the elastic constants, 2 runs (3 atoms, 432 k-points): 2 s (2 steps) and 3 s (3 steps) on 4 vCPUs (Intel Xeon)."]}}